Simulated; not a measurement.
{"material": "amorphous SiO₂/largely crystalline HfO₂ with an oxide layer of 75% Nb and 25% Ga", "family": "dipole layers between amorphous silica and largely crystalline hafnia", "design": {"dopant": "Ga", "codopant": "Nb", "share": 75}, "added_cations_1e14_per_cm2": {"Ga": 1.81, "Nb": 5.44}, "method": "Learned potentials made this structure. NEP89 quenched the two films, and PET-MAD relaxed them, and then, with every mass set to 25 u, melted the middle of the stack at 5000 K, held it at 3200 K for 4.5 ps, cooled it to 1400 K in 9 ps and then to 100 K, and relaxed it. r²SCAN at 500 eV (PAW, Γ point, dipole correction) then relaxed it for up to 12 steps, towards 0.12 eV/Å. Atoms tagged 0 stayed where the potentials put them, and those tagged 2 moved as one body. The undoped stacks' and crystalline oxides' values were calculated beforehand in the DFT code, with the same PAW files. A threshold shift is the vacuum step of a blank, which is the same stack with a layer of HfO₂, less this stack's.", "check_against_measurements": "This method missed its check: for six elements, differences between mean shifts were 0.32 V off, where 0.25 was allowed and predicting no change gives 0.44. That supports a large change's direction, and not its size. The other quantities are unchecked. No measured shift was compared for Ga. No measured shift was compared for Nb.", "limits": "There is no silicon channel, gate metal or fixed charge, and the layer was put at the interface by hand. The potentials have no explicit long-range electrostatics. PET-MAD's energies favour large dipoles more than r²SCAN's do, so it probably exaggerates differences between layers. The slab's free faces can set its gap. The melt's height is fixed by an assumed volume for each oxide, which the added thickness mostly repeats.", "note": "This is one small glass. Its step scatters from glass to glass by 0.6 to 1.2 V, depending on the layer, so only the mean of many is a prediction. A state's shares are as the DFT code divides it among the atoms, and another division would give other shares.", "zero_of_the_shifts": "The blank only adds HfO₂ to HfO₂, which should shift nothing, yet its vacuum step lies 0.26 ± 0.05 V from that of the stack with no layer, for an unknown cause. So the zero of these shifts is unsure by about that much, and those from the blank were mostly more negative than the measured ones. This layer's mean shift is negative from the blank and positive from the stack with no layer, so the calculation doesn't show which way it moves a threshold.", "threshold_shift_of_all_cells_V": {"mean": -0.053, "standard_error": 0.064, "cells": 125, "mean_from_the_stack_with_no_layer": 0.201}, "r2SCAN": {"vacuum_step_hafnia_less_silica_eV": -2.476, "slab_gap_eV": 2.824, "highest_filled_state_shares": {"O": 0.94, "Si": 0.04, "Hf": 0.0, "Nb": 0.0, "Ga": 0.02}, "lowest_empty_state_shares": {"O": 0.32, "Si": 0.0, "Hf": 0.07, "Nb": 0.6, "Ga": 0.01}, "threshold_shift_V": 0.477, "largest_force_left_eV_per_angstrom": 0.483, "dopants": {"Ga": {"effective_coordination_number": 3.95, "oxygen_bond_angstrom": 1.819, "share_of_its_oxygens_on_Si": 0.38, "share_of_its_oxygens_on_Hf": 0.12}, "Nb": {"effective_coordination_number": 4.57, "oxygen_bond_angstrom": 1.902, "share_of_its_oxygens_on_Si": 0.11, "share_of_its_oxygens_on_Hf": 0.67}}, "Si_O_Si_bridges": 45, "oxygens_on_one_Si": 6, "O_O_bonds": 0}, "HSE06_on_that_structure": {"vacuum_step_hafnia_less_silica_eV": -2.602, "slab_gap_eV": 4.007}, "structure_from_the_learned_potentials": {"cell_angstrom": [10.5, 10.5, 29.0], "elements": "O O O O Si O O Si O O O Si O O Si O O Si O O O O O O O O O O Si O Si O Si O O Si O Si O O O O Si O Si O O Si O O Si Si Si O O Si O O O O O Si Si O Si Si O Si Si Si O O O O O O O O O O O Hf Hf O Hf Hf O O O O O O O O O O O O O Hf O Hf O Hf O O O Hf O O O O Hf O O O O O Hf O Hf O Hf Hf Hf Hf Hf Hf Hf Hf O O O Hf Hf O O Hf O O O Hf O Hf Nb Nb O O O O O Nb Ga O O O O Nb Nb O O O O O O Nb O O O Ga", "tags": "10111101010011110011001101001001100010001001010101010111000000010100100111211111222121211122212122222212121112221111221211211111212212222222111211111111111111111111111111", "positions_angstrom": [[1.274, 1.673, 9.88], [8.316, 8.392, 5.21], [4.599, 3.825, 11.559], [1.116, 0.238, 12.294], [1.415, 1.65, 11.498], [9.059, 0.504, 16.553], [6.318, 6.711, 5.031], [4.449, 2.252, 11.437], [1.421, 1.264, 5.285], [6.442, 0.32, 9.889], [6.534, 1.057, 5.71], [5.37, 5.598, 5.723], [3.874, 9.79, 9.886], [4.324, 5.317, 9.471], [7.161, 9.632, 10.707], [0.259, 2.69, 11.912], [9.181, 1.003, 5.351], [1.27, 0.757, 8.582], [8.026, 7.011, 12.257], [8.107, 2.426, 11.617], [0.269, 9.429, 5.486], [5.67, 9.144, 5.518], [9.196, 4.73, 12.054], [3.151, 7.542, 8.629], [2.613, 5.385, 7.326], [4.85, 6.299, 12.005], [7.86, 4.992, 7.887], [8.038, 2.604, 7.068], [4.081, 5.269, 11.089], [3.978, 0.631, 5.486], [2.709, 4.539, 5.942], [9.119, 6.169, 9.848], [2.668, 8.751, 9.614], [3.137, 3.019, 6.239], [5.168, 0.045, 7.783], [8.206, 8.943, 8.11], [1.415, 9.681, 9.106], [0.126, 0.5, 5.869], [1.202, 4.577, 5.35], [2.591, 0.856, 7.655], [2.94, 1.911, 12.017], [9.595, 8.329, 7.531], [6.825, 8.054, 5.792], [4.408, 5.414, 18.524], [2.78, 1.459, 6.154], [4.435, 1.81, 9.869], [8.992, 4.563, 5.548], [9.196, 6.251, 11.492], [10.44, 6.802, 5.557], [5.662, 1.561, 12.297], [10.389, 5.257, 6.03], [1.759, 6.82, 11.865], [3.793, 6.082, 8.167], [7.804, 10.368, 12.0], [9.477, 3.619, 9.674], [7.288, 1.335, 12.473], [3.939, 5.173, 5.054], [8.042, 10.459, 7.544], [7.034, 8.044, 7.421], [0.086, 0.824, 7.481], [4.993, 6.322, 7.123], [9.786, 8.22, 5.916], [7.77, 4.099, 6.538], [8.272, 8.98, 9.711], [9.235, 4.966, 8.757], [4.936, 0.356, 9.329], [6.305, 4.276, 5.879], [5.329, 0.082, 6.16], [9.394, 3.339, 11.289], [7.97, 1.132, 6.433], [10.423, 5.112, 7.665], [2.287, 8.108, 11.054], [4.571, 7.227, 20.262], [9.831, 7.186, 20.259], [5.676, 7.12, 23.915], [6.104, 7.999, 14.1], [7.107, 3.51, 20.057], [6.03, 2.481, 15.862], [4.583, 10.499, 20.267], [7.095, 6.918, 19.706], [8.439, 1.868, 22.152], [1.719, 8.865, 23.541], [4.305, 0.116, 22.442], [1.885, 3.685, 20.12], [9.553, 3.618, 22.442], [5.934, 5.24, 19.804], [5.717, 5.363, 21.959], [3.377, 9.659, 14.314], [1.874, 0.357, 19.87], [2.159, 8.905, 18.496], [8.118, 7.114, 23.967], [2.867, 0.116, 23.966], [3.19, 5.366, 22.153], [9.813, 3.647, 20.283], [0.426, 7.118, 23.913], [7.212, 1.668, 18.101], [5.676, 3.616, 23.916], [0.469, 8.864, 21.956], [2.867, 3.616, 23.969], [1.718, 5.366, 23.541], [8.118, 0.115, 23.965], [6.971, 8.865, 23.542], [3.338, 0.055, 16.76], [1.719, 1.864, 23.541], [8.356, 7.059, 16.396], [0.467, 5.366, 21.955], [9.846, 0.05, 20.332], [0.69, 8.874, 19.885], [4.619, 8.986, 18.256], [3.19, 1.867, 22.152], [8.441, 8.865, 22.152], [8.438, 5.367, 22.151], [8.65, 7.291, 18.38], [4.197, 1.843, 18.591], [2.457, 5.472, 11.289], [9.908, 8.906, 18.321], [8.118, 3.617, 23.969], [5.717, 1.858, 21.959], [3.199, 7.093, 18.626], [0.466, 1.857, 21.957], [4.51, 9.108, 15.984], [7.377, 8.952, 18.313], [6.97, 1.864, 23.543], [5.997, 8.807, 19.825], [0.032, 1.965, 16.609], [0.585, 5.389, 19.826], [0.734, 2.052, 19.904], [8.478, 3.61, 18.46], [4.304, 3.617, 22.445], [5.904, 1.832, 19.822], [2.867, 7.115, 23.966], [5.718, 8.864, 21.959], [6.228, 5.141, 15.056], [9.555, 0.117, 22.44], [6.97, 5.366, 23.543], [3.19, 8.866, 22.152], [0.427, 3.618, 23.911], [4.305, 7.118, 22.442], [5.677, 0.117, 23.915], [0.426, 0.116, 23.913], [7.078, 0.136, 20.144], [8.56, 0.064, 18.701], [1.598, 2.452, 17.903], [9.555, 7.116, 22.44], [6.769, 6.852, 15.437], [1.568, 7.316, 15.171], [3.814, 3.797, 16.738], [2.192, 6.93, 13.441], [9.514, 5.378, 18.45], [5.533, 7.382, 16.639], [0.155, 6.868, 11.848], [3.356, 0.031, 18.63], [5.607, 4.136, 16.449], [0.672, 9.029, 14.814], [4.545, 3.616, 20.23], [6.013, 8.618, 11.085], [7.733, 1.379, 14.044], [7.279, 1.187, 15.869], [3.222, 3.751, 18.495], [9.105, 3.241, 16.49], [1.17, 1.376, 15.014], [1.98, 5.37, 18.268], [6.771, 4.649, 17.854], [1.819, 7.071, 20.103], [0.484, 6.124, 15.728], [1.692, 10.394, 14.067], [2.999, 7.554, 16.419], [9.75, 1.842, 18.553], [6.206, 10.2, 15.916], [6.232, 7.375, 12.325]]}, "structure_after_r2SCAN": {"cell_angstrom": [10.5, 10.5, 29.0], "elements": "O O O O Si O O Si O O O Si O O Si O O Si O O O O O O O O O O Si O Si O Si O O Si O Si O O O O Si O Si O O Si O O Si Si Si O O Si O O O O O Si Si O Si Si O Si Si Si O O O O O O O O O O O Hf Hf O Hf Hf O O O O O O O O O O O O O Hf O Hf O Hf O O O Hf O O O O Hf O O O O O Hf O Hf O Hf Hf Hf Hf Hf Hf Hf Hf O O O Hf Hf O O Hf O O O Hf O Hf Nb Nb O O O O O Nb Ga O O O O Nb Nb O O O O O O Nb O O O Ga", "tags": "10111101010011110011001101001001100010001001010101010111000000010100100111211111222121211122212122222212121112221111221211211111212212222222111211111111111111111111111111", "positions_angstrom": [[1.149, 1.718, 9.842], [8.316, 8.392, 5.21], [4.55, 3.781, 11.554], [0.784, 0.357, 12.234], [1.234, 1.74, 11.454], [8.174, 0.764, 16.703], [6.318, 6.711, 5.031], [4.277, 2.232, 11.389], [1.421, 1.264, 5.285], [6.411, 0.404, 9.903], [6.534, 1.057, 5.71], [5.37, 5.598, 5.723], [3.881, 9.785, 9.898], [4.317, 5.29, 9.461], [7.129, 9.681, 10.68], [0.107, 2.801, 11.892], [9.181, 1.003, 5.351], [1.27, 0.757, 8.582], [8.146, 7.231, 12.078], [7.941, 2.459, 11.72], [0.269, 9.429, 5.486], [5.67, 9.144, 5.518], [8.982, 4.799, 12.018], [3.146, 7.531, 8.659], [2.613, 5.385, 7.326], [5.012, 6.227, 11.951], [7.86, 4.992, 7.887], [8.038, 2.604, 7.068], [4.133, 5.252, 11.08], [3.978, 0.631, 5.486], [2.709, 4.539, 5.942], [9.245, 6.2, 9.808], [2.672, 8.752, 9.631], [3.137, 3.019, 6.239], [5.168, 0.045, 7.783], [8.206, 8.943, 8.11], [1.427, 9.698, 9.138], [0.126, 0.5, 5.869], [1.202, 4.577, 5.35], [2.591, 0.856, 7.655], [2.754, 1.966, 11.954], [9.595, 8.329, 7.531], [6.825, 8.054, 5.792], [3.528, 5.772, 18.57], [2.78, 1.459, 6.154], [4.316, 1.806, 9.824], [8.992, 4.563, 5.548], [9.242, 6.294, 11.441], [10.44, 6.802, 5.557], [5.439, 1.482, 12.259], [10.389, 5.257, 6.03], [1.819, 6.842, 11.93], [3.793, 6.082, 8.167], [7.662, 10.4, 12.052], [9.322, 3.617, 9.691], [7.053, 1.346, 12.484], [3.939, 5.173, 5.054], [8.042, 10.459, 7.544], [7.034, 8.044, 7.421], [0.086, 0.824, 7.481], [4.993, 6.322, 7.123], [9.786, 8.22, 5.916], [7.77, 4.099, 6.538], [8.279, 9.062, 9.711], [9.235, 4.966, 8.757], [4.906, 0.372, 9.316], [6.305, 4.276, 5.879], [5.329, 0.082, 6.16], [9.199, 3.384, 11.303], [7.97, 1.132, 6.433], [10.423, 5.112, 7.665], [2.278, 8.128, 11.083], [3.647, 7.549, 20.368], [8.907, 7.505, 20.383], [4.76, 7.445, 24.025], [6.197, 8.082, 13.888], [6.205, 3.845, 20.163], [5.364, 2.855, 15.75], [3.672, 10.793, 20.396], [6.175, 7.236, 19.83], [7.522, 2.194, 22.263], [0.802, 9.19, 23.651], [3.389, 0.442, 22.552], [0.987, 4.01, 20.246], [8.636, 3.944, 22.552], [5.022, 5.566, 19.897], [4.801, 5.688, 22.069], [2.501, 9.925, 14.51], [0.935, 0.682, 20.007], [1.261, 9.23, 18.645], [7.202, 7.44, 24.077], [1.95, 0.441, 24.076], [2.273, 5.692, 22.264], [8.9, 3.945, 20.391], [-0.491, 7.443, 24.023], [6.308, 2.012, 18.211], [4.76, 3.941, 24.027], [-0.448, 9.19, 22.066], [1.95, 3.941, 24.079], [0.802, 5.691, 23.651], [7.201, 0.441, 24.076], [6.054, 9.19, 23.653], [2.434, 0.492, 16.97], [0.802, 2.189, 23.652], [7.576, 7.271, 16.575], [-0.45, 5.692, 22.065], [8.905, 0.362, 20.445], [-0.234, 9.2, 19.999], [3.725, 9.292, 18.363], [2.273, 2.193, 22.263], [7.524, 9.191, 22.262], [7.522, 5.692, 22.261], [7.75, 7.604, 18.526], [3.271, 2.173, 18.807], [2.536, 5.506, 11.374], [9.005, 9.218, 18.44], [7.201, 3.943, 24.079], [4.8, 2.183, 22.069], [2.267, 7.4, 18.714], [-0.45, 2.182, 22.067], [3.606, 9.547, 16.192], [6.469, 9.256, 18.43], [6.053, 2.19, 23.653], [5.087, 9.113, 19.938], [-0.83, 2.229, 16.701], [-0.31, 5.693, 19.939], [-0.162, 2.398, 20.017], [7.585, 3.904, 18.54], [3.387, 3.942, 22.556], [5.024, 2.164, 19.93], [1.95, 7.441, 24.077], [4.801, 9.189, 22.069], [5.355, 5.493, 15.123], [8.639, 0.442, 22.55], [6.053, 5.691, 23.654], [2.273, 9.191, 22.262], [-0.49, 3.943, 24.021], [3.388, 7.443, 22.552], [4.76, 0.442, 24.025], [-0.491, 0.442, 24.023], [6.153, 0.458, 20.248], [7.637, 0.385, 18.803], [0.71, 2.809, 18.0], [8.639, 7.442, 22.55], [6.094, 7.154, 15.432], [1.068, 7.332, 15.036], [3.056, 4.022, 16.873], [2.186, 7.037, 13.525], [8.631, 5.678, 18.574], [4.732, 7.898, 16.398], [0.218, 6.75, 11.927], [2.436, 0.347, 18.813], [4.818, 4.423, 16.48], [-0.093, 8.852, 14.519], [3.628, 4.001, 20.324], [5.994, 8.617, 10.946], [7.261, 1.459, 14.114], [6.509, 1.481, 15.849], [2.35, 4.078, 18.577], [8.245, 3.499, 16.569], [0.116, 1.315, 15.106], [1.082, 5.669, 18.365], [5.891, 4.952, 17.941], [0.882, 7.379, 20.197], [0.148, 5.946, 15.419], [0.782, 10.436, 14.078], [2.121, 7.855, 16.561], [8.879, 2.137, 18.643], [5.31, 10.591, 15.906], [6.346, 7.376, 12.165]]}, "run_times": ["melt and quench of 2 cells with the learned potential PET-MAD, 64 runs (170 atoms): 2,083 to 6,668 s each on 4 vCPUs (AMD EPYC, Intel Xeon).", "r²SCAN relaxation, 128 runs (170 atoms): 102 to 1,479 s each on 16 vCPUs (AMD EPYC, Intel Xeon).", "HSE06 single point, 4 runs (170 atoms): 487 to 857 s each on 16 vCPUs (AMD EPYC, Intel Xeon)."]}